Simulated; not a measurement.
{"property": "capture of carriers at a defect's level", "host": "silicon", "formula": "Si", "space_group": "Fd-3m", "defect": "Au on a site of Si next to Sn on a site of Si", "symbol": "Au_Si–Sn_Si", "level": "(+1/0)", "series": ["Capture at the levels of Au_Si–Sn_Si in silicon", "Capture at the (+1/0) level of Au_Si in silicon, alone and with a neighbouring defect", "Capture at the (+1/0) level of Sn_Si in silicon, alone and with a neighbouring defect"], "method": "Every value is calculated by DFT, and not measured, in our plane-wave PAW DFT code. Each is under its method's name: the screened hybrid HSE06; DD-r²SCAN, which is r²SCAN with a share of 1/ε∞ = 0.089 of unscreened exact exchange; the middle-range hybrid HISS; or plain r²SCAN, whose gap is too narrow. The cell has 216 sites, on r²SCAN's lattice, with a shifted 2×2×2 k-mesh and smooth cutoffs centred on 330 eV (HSE06 and HISS) and 420 eV (DD-r²SCAN and r²SCAN). Each charge's start came from a search of many sites, shapes and spins in r²SCAN and HSE06, on an earlier build. HSE06 relaxed those starts. To find two states that a downhill path joins, one charge's structure is then given the other charge and relaxed. Each method relaxed both states at those spins, and followed each along the line through the minima, with closed shells kept unpolarised. Lower electronic states were searched for at both minima's structures, and not at the other points. The points take a looser SCF tolerance than the default, which moved a test's energy by under 0.2 meV. Where the carrier leaves its orbital on the defect, the difference of the two curves is extended as a straight line. Levels have Kumagai and Oba's correction (Phys. Rev. B 89, 195205), and count from that method's own band edges. Cross-sections follow Alkauskas, Yan and Van de Walle (Phys. Rev. B 90, 075202), on each method's anharmonic curves. All take HSE06's electron–phonon coupling with the bands within 26 meV of the edge, uncorrected for the cell's charge, and a point charge's Sommerfeld factor at HSE06's harmonic mean mass. That analysis is by our own code. There is no spin–orbit coupling, dispersion term, vibrational entropy or narrowing of the gap by vibrations.", "lab_check": {"result": "This kind missed most of the marks that were set before it was compared with measurements. Only its levels passed. The figures are HSE06's, mostly for Si, Ge and GaN, and no gate oxide or silicon nitride was checked.", "levels": "Passed in HSE06 and DD-r²SCAN, and missed in the other two. 55 of 57 were found, and missed by 0.13 eV on average (10% of the gap), and by up to 0.67. DD-r²SCAN's missed by 0.13, HISS's by 0.18 and r²SCAN's by 0.28. Differences within a host missed by 0.14 eV, which is 90% of their mean size, though those over 0.2 eV had the right sign in 93% of pairs. The only three in oxides (Ga₂O₃ and ZnO) were all about 0.4 eV too shallow (34 to 71% of their depth). HSE06's gaps of GaN and AlN are 8% too narrow, and the other hybrids' 5 to 16% too wide. Oxides' gaps may be further off.", "relaxation_energies": "Missed. 20 were too large by 0.17 eV on average (53% of the measured mean), as an offset and not a factor, and the other hybrids' were larger still. In GaN about 0.07 eV of that comes from how the measured ones are defined. Changes within a host were good to 28%, and those over 0.1 eV had the right sign in 96% of pairs. Ten phonon energies were 37% too low, largely as they leave out the ions beyond the cell.", "light": "Missed. All 16 energies were too low, by 0.45 eV on average (17%; DD-r²SCAN's missed by 12% and HISS's by 11%) and by up to 1.3 in ZnO, though changes over 0.2 eV within a host all had the right sign. Ten widths in GaN were within 11% on average, but their order was unreliable.", "cross_sections": "Missed badly. 30 of 44 got a value. The 16 that release under three times their relaxation energy were off by a median factor of 10, and by up to 10⁵. The other 14 were off by a median factor of about 6,000, and by up to 10¹⁰ or more, nearly all too low, as were all 7 at attractive centres.", "barriers": "Missed. The cross-sections' own had a value for only 11, which missed by 0.02 eV on average, or as much as their size. Of the 16 classical barriers on the curves, 8 were under 0.1 eV, and the rest were 0.12 to 2.3 eV. So a high barrier or a small cross-section here doesn't show that the real capture is slow."}, "known_error": "A random sample, of 69 levels of 25 defects, was repeated in HSE06 in a cell about twice as large, at one k-point. In gaps over 2 eV the levels moved by 0.3% of the gap on average, the relaxation energies by 1.5% of their mean and the barriers by 5% of theirs. In narrower gaps those were 1.3%, 7% and 27%, the last mostly in a few cases. Cross-sections typically moved under twofold, but at worst by over 10⁵ (in Ge). By the later, fuller set of those repeats, about one in nine distances between the minima, and one in seven Huang–Rhys factors, moved by 10% or more. Searching 26 crossings in all coordinates changed their barriers by about 20% of their mean, and lowered 5 by over 0.1 eV. In a small cell, VASP's HSE06 repeated 172 sums of the two relaxation energies to 0.3% of their mean in the wider gaps, and to 0.5% in the narrower. In one more it ended in another electronic state, and was 55% higher. A barrier that rests on an extended curve is rough. Searching 61 defects again, with three times the random moves, found a lower state at 7 of their 183 stable charges (4%).", "definitions": "Q is the mass-weighted distance along the straight line from the higher charge's minimum (x = 0) to the lower's (x = 1). A charge's relaxation energy is its energy at the other's structure above its own minimum. Its phonon energy is from the cell's curvature along Q about that minimum, and its Huang–Rhys factor counts the phonons in its relaxation. A barrier on the curves is the least classical energy at which the two states meet, with the carrier at its band's edge. Tunnelling or a crossing off the line can make a real activation energy far lower, and a repulsive centre's field adds to it. Marcus's is (released − λ)²/4λ, for the mean relaxation energy λ, where the two are within twofold. A capture is inverted if it releases more than the final charge's relaxation energy. Light's energies are vertical ones, between the level and that band's edge. They're given where they lie in the gap and both charges keep the carrier on the defect, and don't show that it glows. A width is at half height, for a Gaussian. It takes one vibration along the line for all those in the cell, and so is narrower than they would give wherever soft and stiff ones both take part. A cross-section is for direct capture by many phonons alone, into one final structure, and is the coefficient over √(3kT/m), with the density-of-states mass. It leaves out capture through excited or hydrogen-like states, other vibrations, Auger capture and light, so a real one can be far larger. The carrier is taken to be in its band, though many oxides trap holes by themselves. A host's atom between the sites, with an empty site beside it, has sometimes just swung aside by about 1 Å, with its bonds whole. A small v is a vacancy.", "notes_with_values_in_HSE06_unless_they_name_another_method": ["Some of these results are doubtful; see the notes after them."], "band_gap_eV": {"HSE06": 1.14, "DD-r²SCAN": 1.15, "HISS": 1.42, "r²SCAN": 0.77}, "level_above_valence_band_eV": {"HSE06": 0.32, "DD-r²SCAN": 0.33, "HISS": 0.46, "r²SCAN": 0.17}, "distance_between_the_minima_u½Å": {"HSE06": 2.32, "DD-r²SCAN": 2.24, "HISS": 2.34, "r²SCAN": 2.13}, "longest_move_of_an_atom_Å": {"HSE06": 0.12, "DD-r²SCAN": 0.11, "HISS": 0.12, "r²SCAN": 0.11}, "states": [{"charge": 1, "net_spin_μB": 2, "structure_in_HSE06": "One Au lies 0.34 Å from a 4-fold site of Si, with 3 Si at 2.42 Å and 1 Sn at 2.70 Å. One Sn lies on a 4-fold site of Si, with 3 Si at 2.54 Å and 1 Au at 2.70 Å. Those two atoms are 2.70 Å apart.", "relaxation_energy_eV": {"HSE06": 0.15, "DD-r²SCAN": 0.14, "HISS": 0.17, "r²SCAN": 0.11}, "phonon_energy_meV": {"HSE06": 15, "DD-r²SCAN": 16, "HISS": 16, "r²SCAN": 15}, "Huang_Rhys_factor": {"HSE06": 9.5, "DD-r²SCAN": 8.9, "HISS": 10.0, "r²SCAN": 7.6}}, {"charge": 0, "net_spin_μB": 1, "structure_in_HSE06": "One Au lies 0.37 Å from a 4-fold site of Si, with 3 Si at 2.37 to 2.43 Å and 1 Sn at 2.67 Å. One Sn lies on a 4-fold site of Si, with 3 Si at 2.54 to 2.55 Å and 1 Au at 2.67 Å. Those two atoms are 2.67 Å apart.", "relaxation_energy_eV": {"HSE06": 0.15, "DD-r²SCAN": 0.13, "HISS": 0.16, "r²SCAN": 0.09}, "phonon_energy_meV": {"HSE06": 15, "DD-r²SCAN": 15, "HISS": 16, "r²SCAN": 15}, "Huang_Rhys_factor": {"HSE06": 9.7, "DD-r²SCAN": 8.4, "HISS": 9.8, "r²SCAN": 6.3}}], "electron_capture": {"reaction": "Au_Si–Sn_Si(+1) + e⁻ → Au_Si–Sn_Si(0)", "centre": "attractive", "energy_released_eV": {"HSE06": 0.82, "DD-r²SCAN": 0.82, "HISS": 0.96, "r²SCAN": 0.6}, "barrier_rests_on_an_extended_curve_in": "HSE06, DD-r²SCAN, HISS and r²SCAN", "barrier_on_the_curves_eV": {"HSE06": 0.83, "DD-r²SCAN": "0.9 to 2.1, by where the extension begins", "HISS": 0.94, "r²SCAN": "0.9 to 1.6, by where the extension begins"}, "Marcus's_barrier_eV": {"HSE06": 0.77, "DD-r²SCAN": 0.88, "HISS": 0.96, "r²SCAN": 0.59}, "emitted_light_eV": {"HSE06": 0.67, "DD-r²SCAN": 0.69, "HISS": 0.8, "r²SCAN": 0.5}, "its_width_at_0_K_eV": {"HSE06": 0.11, "r²SCAN": 0.06}, "absorbed_light_that_frees_the_carrier_eV": {"HSE06": 0.96, "DD-r²SCAN": 0.96, "HISS": 1.13, "r²SCAN": 0.71}, "doubts_on_the_cross_section": "In HSE06 the capture releases over three times its relaxation energy, where one vibration gives far too little, and other routes usually take over. An attractive centre often captures much faster through its hydrogen-like states.", "direct_multiphonon_cross_section_at_300_K_cm²": {"HSE06": "under 1e-24", "HISS": "under 1e-24"}, "in_HSE06": {"coupling_eV_per_u½Å": 0.0021, "coupling_taken_at": "Au_Si–Sn_Si(0)", "Sommerfeld_factor_at_300_K": 7.4}}, "hole_capture": {"reaction": "Au_Si–Sn_Si(0) + h⁺ → Au_Si–Sn_Si(+1)", "centre": "neutral", "energy_released_eV": {"HSE06": 0.32, "DD-r²SCAN": 0.33, "HISS": 0.46, "r²SCAN": 0.17}, "barrier_rests_on_an_extended_curve_in": "HSE06, DD-r²SCAN, HISS and r²SCAN", "barrier_on_the_curves_eV": {"HSE06": 0.06, "DD-r²SCAN": 0.07, "HISS": 0.15, "r²SCAN": 0.01}, "Marcus's_barrier_eV": {"HSE06": 0.05, "DD-r²SCAN": 0.07, "HISS": 0.13, "r²SCAN": 0.01}, "emitted_light_eV": {"HSE06": 0.18, "DD-r²SCAN": 0.19, "HISS": 0.29, "r²SCAN": 0.06}, "its_width_at_0_K_eV": {"HSE06": 0.11, "DD-r²SCAN": 0.1, "HISS": 0.12}, "absorbed_light_that_frees_the_carrier_eV": {"HSE06": 0.47, "DD-r²SCAN": 0.46, "HISS": 0.62, "r²SCAN": 0.27}, "doubts_on_the_cross_section": "The coupling is that of one of several orbitals of nearly the same energy, so the carrier's own may differ.", "direct_multiphonon_cross_section_at_300_K_cm²": {"HSE06": 6.9e-15, "DD-r²SCAN": 4.1e-15, "HISS": 4.6e-16, "r²SCAN": 2.4e-14}, "its_range_among_the_hybrids_in_decades": 1.2, "in_HSE06": {"coupling_eV_per_u½Å": 0.018, "coupling_taken_at": "Au_Si–Sn_Si(+1)", "Sommerfeld_factor_at_300_K": 1.0, "coefficient_at_300_K_cm³_per_s": 1.1e-07, "cross_section_cm²": {"150 K": 2.8e-15, "450 K": 9.1e-15}, "its_activation_energy_near_300_K_eV": 0.02}}, "agreement_between_methods": {"the_level_lies": {"in the gap's lower half": "HSE06, DD-r²SCAN, HISS and r²SCAN"}, "the_lower_barrier_on_the_curves_is": {"the hole's": "HSE06 and HISS"}, "the_electron's_capture_is": {"inverted": "HSE06, DD-r²SCAN, HISS and r²SCAN"}, "the_hole's_capture_is": {"inverted": "HSE06, DD-r²SCAN, HISS and r²SCAN"}, "range_of_λ_among_the_hybrids_as_percent_of_its_mean": 21}, "atoms_in_HSE06": {"orbital_that_takes_the_carrier": "By Löwdin's projections at x = 0.5 and one k-point, which can make like atoms differ, it has 28% on Si3 (mostly p), 20% on Si2 (mostly p) and 8% on Au1 (mostly d), and 12% on the half of the atoms that is furthest from the defect.", "bonds_and_near_distances_that_change_most_Å_from_+1_to_0": ["Si2–Au1 2.420 → 2.366", "Si3–Au1 2.420 → 2.366", "Si8–Si2 2.338 → 2.303", "Si7–Si3 2.338 → 2.303", "Si10–Si8 2.354 → 2.326", "Si9–Si7 2.354 → 2.326"], "columns": "atom | place at x = 0, in Å from the defect's middle | move to x = 1, in Å | moments at x = 0 and 1, in μB", "nearest_atoms": ["Au1 | -0.78 0.78 0.78 | -0.10 -0.03 -0.03 | 0.37 0.19", "Sn1 | 0.78 -0.78 -0.78 | -0.05 0.01 0.02 | 0.03 0.02", "Si1 | 0.90 2.01 2.01 | -0.08 -0.03 -0.04 | 0.21 0.22", "Si2 | -2.01 -0.90 2.01 | 0.10 -0.03 0.04 | 0.21 0.05", "Si3 | -2.01 2.01 -0.90 | 0.10 0.05 -0.03 | 0.21 0.05", "Si4 | 2.22 0.75 -2.22 | -0.03 -0.01 0.01 | 0.02 0.00", "Si5 | 2.22 -2.22 0.75 | -0.02 0.01 -0.01 | 0.02 0.00", "Si6 | -0.75 -2.22 -2.22 | 0.00 -0.01 -0.01 | 0.02 0.03", "Si7 | -0.58 3.35 -2.17 | 0.00 0.06 -0.06 | 0.04 0.00", "Si8 | -0.58 -2.17 3.35 | 0.00 -0.06 0.06 | 0.04 0.00", "Si9 | -1.96 4.70 -3.52 | 0.00 0.04 -0.04 | 0.03 0.00", "Si10 | -1.96 -3.52 4.70 | 0.00 -0.04 0.04 | 0.03 0.00"]}, "curves_in_HSE06": {"columns": "x | Q in u½Å | the cell's energy in eV above its own minimum, of Au_Si–Sn_Si(+1) | of Au_Si–Sn_Si(0). Brackets mark a point that the curve leaves out, as one charge's electrons are changing their state there or before it, and a dash one that wasn't obtained.", "points": ["-4.19 | -9.74 | 2.496 | –", "-3.00 | -6.98 | 1.382 | –", "-1.95 | -4.54 | 0.598 | –", "-0.96 | -2.23 | 0.145 | (0.237)", "0.00 | 0.00 | 0.000 | 0.147", "0.25 | 0.58 | 0.009 | 0.083", "0.50 | 1.16 | 0.037 | 0.037", "0.75 | 1.74 | 0.083 | 0.009", "1.00 | 2.32 | 0.146 | 0.000", "1.97 | 4.58 | (0.528) | 0.142", "2.99 | 6.96 | (1.106) | 0.605", "4.02 | 9.34 | – | 1.405", "5.08 | 11.81 | – | 2.598"]}, "host_crystal": {"primitive_cell_Å": ["0.0000 2.7221 -2.7221", "-2.7221 -2.7221 0.0000", "0.0000 2.7221 2.7221"], "supercell_matrix": [[-3, -6, -3], [-3, 0, 3], [-3, 0, -3]], "nearest_image_Å": 16.3, "means_over_directions_in_HSE06": {"optical_permittivity": 11.22, "static_permittivity": 11.2}, "masses_of_one_band_and_valley_in_HSE06": {"electron": {"density_of_states": 0.32, "harmonic_mean": 0.26}, "hole": {"density_of_states": 0.57, "harmonic_mean": 0.22}}}, "notes_on_the_results": {"notes_with_values_in_HSE06_unless_they_name_another_method": ["Au_Si–Sn_Si(+1) has parallel spins that are shared among several atoms, which a hybrid's single determinant may favour too much.", "In the search for starts Au_Si–Sn_Si(+1) had another spin within 0.1 eV, so its spin is undecided.", "At the other charge's structure Au_Si–Sn_Si(+1) has a lower electronic state than the one whose values are given: by 0.06 eV in r²SCAN (net spin 0.5 μB).", "In DD-r²SCAN the range of the electron's barrier includes an extension from a point at which two orbitals seem to mix, which tends to be too high.", "In DD-r²SCAN and HISS the carrier changes its orbital on the defect between the minima. The curves keep to one orbital, so barriers beyond that change are less sure."]}, "run_times": ["HSE06 relaxation and search for lower electronic states in our DFT code, 3 runs (216 atoms): 39 to 85 s each on one H100.", "HSE06 in our DFT code: both charges' relaxations, the points of both curves, and the searches for lower electronic states (216 atoms): 418 s on one H100.", "HSE06 relaxation of the perfect supercell, and band edges in the primitive cell, in our DFT code (216 atoms): 14 s on one H100.", "HSE06 electron–phonon couplings with the band edges in our DFT code (216 atoms): 316 s on one H100.", "DD-r²SCAN in our DFT code: both charges' relaxations, the points of both curves, and the searches for lower electronic states (216 atoms): 799 s on one H100.", "DD-r²SCAN relaxation of the perfect supercell, and band edges in the primitive cell, in our DFT code (216 atoms): 18 s on one H100.", "HISS in our DFT code: both charges' relaxations, the points of both curves, and the searches for lower electronic states (216 atoms): 452 s on one H100.", "HISS relaxation of the perfect supercell, and band edges in the primitive cell, in our DFT code (216 atoms): 37 s on one H200.", "r²SCAN in our DFT code: both charges' relaxations, the points of both curves, and the searches for lower electronic states (216 atoms): 4,587 s on 32 vCPUs (AMD EPYC 9755).", "r²SCAN relaxation of the perfect supercell, and band edges in the primitive cell, in our DFT code (216 atoms): 38 s on 32 vCPUs (AMD EPYC)."]}